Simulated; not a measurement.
{"formula": "La3Gd5O12", "space_group": "I2_12_12_1", "property": "surface energy and band edges", "of": {"face": "(0 1 1)", "terminations": ["GdO2, with O at 0.15 Å and 2 La at 0.28 Å beneath it as cut", "GdO2, with LaGdO2 at 0.19 Å beneath it as cut"]}, "method": {"name": "r²SCAN on a slab, with HSE06 for the band edges that are marked so", "program": "dft", "known_error": "Magnets with a gap are untested, and on ten faces of other crystals ionisation energies were on average 0.8 eV too low in r²SCAN and 0.4 eV off in HSE06, and up to 1.7 and 1.1 too low."}, "notes": ["The slab was started in the crystal's magnetic order, and no other was tried at the face.", "The band edges are the crystal's own, and leave out the face's states in the gap, which either side may hold.", "The moments are sizes, for each element's outermost atoms, however deep those lie. Each is within a sphere whose radius is about 0.4 of its atom's shortest bond, so a change in that bond at the face changes the value by that alone.", "The cut breaks 8.2 Gd–O (2.29 to 2.43 Å) and 5.8 La–O (2.38 to 2.49 Å) bonds per nm², for the two new faces together.", "The slab's two sides differ, so its energy and stress are their means, and any pair of numbers is in the order of the terminations.", "The slab's atoms weren't shaken in DFT, so any distortion that orders the orbitals at the face may have been missed. In our tests with a U on six faces whose ions have a choice of orbitals, shaking lowered two surface energies, by 12 and 23%.", "The slab is bare and stoichiometric. A learned potential (PET-OMat, with Tb for Gd) chose its cut and starting positions, from which r²SCAN relaxed it, with its middle held. A reconstruction may have been missed.", "The remaining notes are on the crystal's structure and ground state.", "The gap in r²SCAN is typically 20 to 30% too narrow, by our tests.", "r²SCAN can choose the wrong magnetic order, or give one to a crystal that really has none."], "caution": "Some of these results are doubtful; see the notes after them.", "structure": {"cell": {"a": 11.013, "b": 11.004, "c": 11.021}, "sites": [["La", "4a", 0.0259, 0, 0.25], ["La", "8d", 0.2456, 0.248, 0.747], ["Gd", "4a", 0.5291, 0, 0.25], ["Gd", "4b", 0.25, 0.0315, 0], ["Gd", "4b", 0.25, 0.5278, 0], ["Gd", "4c", 0, 0.25, 0.4737], ["Gd", "4c", 0, 0.25, 0.9696], ["O", "8d", 0.1031, 0.355, 0.6204], ["O", "8d", 0.1104, 0.1524, 0.1169], ["O", "8d", 0.1187, 0.1044, 0.8536], ["O", "8d", 0.1246, 0.3897, 0.3583], ["O", "8d", 0.1464, 0.1199, 0.3989], ["O", "8d", 0.1462, 0.3803, 0.8935]], "relaxed_in": "r²SCAN", "starting_structure": "a guess, made by putting other elements into another crystal's structure, and relaxing or resizing it with learned potentials", "slab": {"atoms": 120, "thickness_A": 23.4, "surface_cell": {"a": 9.54, "b": 9.54, "gamma": 109.5}}}, "values": {"mean_surface_energy_J_per_m2": 1.08, "ionisation_energy_eV": [4.59, 4.63], "electron_affinity_eV": [0.56, 0.6], "ionisation_energy_hse06_eV": [5.29, 5.34], "electron_affinity_hse06_eV": [0.14, 0.18], "filled_surface_states_above_valence_top_eV": 0.22, "empty_surface_states_below_conduction_bottom_eV": 0.59, "mean_tensile_surface_stress_averaged_over_directions_N_per_m": 0.3, "outer_atoms_move_out_from_slab_middle_A": [{"O": -0.07, "Gd": -0.25}, {"O": -0.11, "Gd": -0.21}], "moment_within_spheres_of_topmost_atoms_μB": [{"Gd": 6.77}, {"Gd": 6.77}], "their_moment_within_spheres_in_the_crystal_μB": [{"Gd": 6.86}, {"Gd": 6.86}]}, "ground_state": {"method": "r²SCAN", "program": "dft", "energy_above_hull_meV_per_atom": 14, "magnetic_order": "ferrimagnetic", "kind_of_order_is_decided_in_this_method": false}, "notes_on_the_results": {"notes": ["The lowest of the face's empty states lies only 1.15 eV under the lower of the two vacuum levels. If it's on that side, it may reach well outside the face.", "Another cut of this face gives 1.07 J/m², as the mean of its two sides.", "The remaining notes are on the crystal's structure and ground state.", "The magnetic order is undecided, since the lowest states are too close to rank with confidence.", "The gap depends on the order: in r²SCAN and on the same k-points, another state, with opposed spins and no net moment, has a gap that is 0.05 eV wider."]}, "run_times": {"this_property": ["The learned potential PET-OMat, first guess at the structure, which DFT may not use (40 atoms): 11 s on 4 vCPUs (AMD EPYC).", "The learned potential PET-OMat, screening and relaxations of candidate slabs, 4 runs: from 1.7 min (at most 96 atoms, 1 face) to 8.5 min (at most 200 atoms, 7 faces) on 16 vCPUs (AMD EPYC), summing to 16 min.", "r²SCAN single point, 22 runs (spin-polarised): from 32 s (40 atoms, 32 k-points) to 13 min (240 atoms, 4 k-points, cell with vacuum) on 16 vCPUs (AMD EPYC), summing to 88 min.", "r²SCAN single point (240 atoms, 4 k-points, spin-polarised, cell with vacuum): 16 min on 32 vCPUs (Intel Xeon).", "r²SCAN relaxation in a fixed cell, 2 runs (4 k-points, spin-polarised, cell with vacuum): 6.3 min (160 atoms, 5 steps) and 19 min (240 atoms, 8 steps) on 32 vCPUs.", "r²SCAN relaxation in a fixed cell, 8 runs (4 k-points, spin-polarised, cell with vacuum): from 1.8 min (80 atoms, 5 steps) to 5.2 min (120 atoms, 6 steps) on 16 vCPUs (AMD EPYC), summing to 26 min.", "r²SCAN single point with band energies (240 atoms, 4 k-points, bands at 14 k-points, spin-polarised, cell with vacuum): 19 min on 32 vCPUs (AMD EPYC).", "r²SCAN single point with band energies (40 atoms, 2×2×2 k-mesh, bands at 1 k-point, spin-polarised): 48 s on 4 vCPUs (AMD EPYC).", "r²SCAN single point with band energies, 5 runs (spin-polarised): from 25 s (40 atoms, 16 k-points, bands at 1 k-point) to 11 min (120 atoms, 9 k-points, bands at 14 k-points, cell with vacuum) on 16 vCPUs (AMD EPYC), summing to 44 min.", "HSE06 single point with band energies (40 atoms, 2×2×2 k-mesh, bands at 2 k-points, spin-polarised): 61 s on 32 vCPUs (AMD EPYC).", "HSE06 single point, 5 runs (spin-polarised, cell with vacuum): from 6.6 min (80 atoms, 4 k-points) to 8.2 min (160 atoms, 1 k-point) on 16 vCPUs (AMD EPYC), summing to 38 min.", "Together these used 89 vCPU-hours.", "These runs were for 5 cuts of its faces together."]}}